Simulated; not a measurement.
{"formula": "SrNiPdAs2", "space_group": "I4/mmm", "property": "relaxed structure and formation energy", "method": {"name": "r²SCAN", "program": "dft", "known_error": "On compounds other than oxides and halides in our tests, it missed measured formation enthalpies by 0.06 eV per atom and volumes by 1.6% on average. Its competing phases and elements may have used any of our builds. Put on one zero, their energies agreed within 0.13 meV per atom in nine of ten, but about one magnetic run in fifty ended in another state."}, "notes": ["A learned potential took the relaxation's first steps, and DFT finished it. No distortion of lower symmetry was looked for, except any that an order of spins or orbitals brings, so the crystal may be unstable against one.", "The hull is built from a list of measured and predicted phases of these elements, in the same method. Most of those were relaxed by a learned potential and then loosely by DFT, which in a few left the potential's cell as it was.", "In our tests the cohesive energies of 22 transition metals missed by 0.4 eV per atom on average, and a compound carries its elements' errors in proportion.", "The states at the Fermi level are averaged over about 0.1 eV.", "A label such as As1 counts that element's sites, in the structure's order.", "Our list of phases has no other structure of this formula, so none was compared."], "structure": {"cell": {"a": 4.318, "c": 19.691}, "sites": [["Sr", "4e", 0, 0, 0.126], ["Ni", "4e", 0, 0, 0.3037], ["Pd", "4c", 0, 0.5, 0], ["As", "4d", 0, 0.5, 0.25], ["As", "4e", 0, 0, 0.4247]], "relaxed_in": "r²SCAN", "before_relaxation": {"source": "a calculated one, made by putting other elements into a structure from the Materials Project or the Crystallography Open Database and relaxing it with the learned potential PET-OMat", "space_group": "I4/mmm", "cell": {"a": 4.333, "c": 19.874}, "sites": [["Sr", "4e", 0, 0, 0.1265], ["Ni", "4e", 0, 0, 0.3044], ["Pd", "4c", 0, 0.5, 0], ["As", "4d", 0, 0.5, 0.25], ["As", "4e", 0, 0, 0.4249]]}}, "values": {"formation_energy_eV_per_atom": -0.812, "energy_above_hull_meV_per_atom": 0, "cohesive_energy_eV_per_atom": 4.07, "band_gap_eV": 0.0, "states_at_fermi_level_per_eV_per_atom": 0.45, "unenhanced_sommerfeld_coefficient_mJ_per_K2_per_mol_of_atoms": 1.06, "density_g_per_cm3": 7.28, "volume_Å3_per_atom": 18.36, "magnetic_order": "none", "dimensions_of_bonding": 3, "is_polar": false, "nearest_neighbours_Å": {"Ni–As": 2.38, "Pd–As": 2.62, "Sr–As": 3.21}, "neighbours": {"Sr": "8 As (4 at 3.21 and 4 at 3.26 Å) and 4 Pd at 3.29 Å", "Ni": "5 As (1 at 2.38 and 4 at 2.40 Å) [distorted NiAs₅ square pyramid]", "Pd": "4 As at 2.62 Å, 4 Pd at 3.05 Å and 4 Sr at 3.29 Å", "As1": "4 Ni at 2.40 Å and 4 Sr at 3.26 Å", "As2": "1 Ni at 2.38 Å, 4 Pd at 2.62 Å and 4 Sr at 3.21 Å"}, "shortest_distances_of_other_pairs_Å": {"Sr–Ni": 3.35, "Ni–Ni": 3.72}, "lowest_mixture_of_other_formulas": [{"formula": "Sr2Pd3As3", "space_group": "Immm", "share_of_atoms": 0.533, "formation_energy_eV_per_atom": -0.951, "structure_is_by_analogy": true}, {"formula": "SrNi2As2", "space_group": "I4/mmm", "share_of_atoms": 0.333, "formation_energy_eV_per_atom": -0.729, "structure_is_from": "the Materials Project"}, {"formula": "Ni11As8", "space_group": "P4_12_12", "share_of_atoms": 0.09, "formation_energy_eV_per_atom": -0.309, "structure_is_from": "the Materials Project"}, {"formula": "NiAs2", "space_group": "Pnnm", "share_of_atoms": 0.043, "formation_energy_eV_per_atom": -0.28, "structure_is_from": "the Materials Project"}], "energy_above_that_mixture_meV_per_atom": -22}, "notes_on_the_results": {"notes": ["Through its 8 As, Sr shares faces with 4 Sr and 5 Ni, edges with 4 Sr and 4 Pd, and corners with 4 Sr, 4 Ni and 8 Pd. Through its 5 As, Ni shares faces with 5 Sr, edges with 4 Ni, and corners with 4 Sr, 4 Ni (Ni–As–Ni 128°) and 4 Pd. Through its 4 As, Pd shares edges with 4 Sr and 6 Pd, and corners with 8 Sr and 4 Ni.", "The formation energy is relative to fcc Sr (ferromagnetic in r²SCAN, unlike the real metal; the moments lower that metal by about 8 meV per Sr atom), ferromagnetic fcc Ni, fcc Pd (ferromagnetic in r²SCAN, unlike the real metal; the moments lower that metal by about 10 meV per Pd atom) and black As (not its usual form).", "No lower state came from starting with parallel or opposed spins."]}, "run_times": {"relaxation_and_ground_state": ["r²SCAN single point (10 atoms, 64 k-points, spin-polarised): 12 s on 4 vCPUs (AMD EPYC).", "r²SCAN relaxation (10 atoms, 243 k-points, 5 steps): 10 s on 16 vCPUs (AMD EPYC).", "r²SCAN single point, 7 runs (10 atoms): from 8 s (200 k-points, light settings) to 23 s (243 k-points, spin-polarised, light settings) on 4 vCPUs (AMD EPYC), summing to 1.7 min.", "r²SCAN single point, 4 runs (20 atoms, 100 k-points, spin-polarised, light settings): 13 to 21 s each on 16 vCPUs (AMD EPYC), summing to 64 s.", "r²SCAN single point with band energies (10 atoms, 243 k-points, bands at 127 k-points): 10 s on 16 vCPUs (AMD EPYC).", "Together these used 30 vCPU-minutes."]}}